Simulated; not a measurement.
{"formula": "CaY", "space_group": "P4/nmm", "property": "a calculation that gave no result", "of": {"calculation": "magnetocrystalline anisotropy", "settings": {"functional": "r2SCAN", "self-consistent": false}}, "method": {"name": "magnetocrystalline anisotropy, for the crystal as relaxed in r²SCAN", "program": "dft"}, "notes": ["The remaining notes are on the crystal's structure and ground state.", "r²SCAN can give a metal moments that are too large, or that the real one lacks, and can choose the wrong order."], "caution": "The crystal's structure or ground state is in some doubt; see the notes after the results.", "structure": {"origin_choice": 2, "cell": {"a": 3.815, "c": 10.426}, "sites": [["Ca", "2c", 0.25, 0.25, 0.1393], ["Y", "2c", 0.25, 0.25, 0.6052]], "relaxed_in": "r²SCAN", "starting_structure": "a calculated one from the Alexandria database"}, "ground_state": {"method": "r²SCAN", "program": "dft", "energy_above_hull_meV_per_atom": 68, "magnetic_order": "ferromagnetic", "kind_of_order_is_decided_in_this_method": false}, "notes_on_the_results": {"notes": ["The anisotropy is not settled, since the spins' response to spin–orbit coupling could not be solved.", "The remaining notes are on the crystal's structure and ground state.", "Another structure of this formula, one from Alexandria in space group R-3m, lies 23 meV per atom below the crystal.", "The magnetic order is undecided, since the lowest states are too close to rank with confidence."]}, "run_times": {"this_calculation": ["r²SCAN single point with force-theorem magnetic anisotropy, stopped by an error (4 atoms, 288 k-points, spin-polarised): 10 s on 16 vCPUs (AMD EPYC)."]}}